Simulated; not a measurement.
{"formula": "Na3SbS4", "space_group": "P-42_1c", "property": "Pockels effect", "method": {"name": "r²SCAN perturbation theory for χ⁽²⁾, the Raman tensors, the Born charges and the vibrations at Γ, in a clamped cell at 0 K and at low optical frequency", "program": "The DFT code, with our own scripts for combining those by Veithen, Gonze and Ghosez's formula", "known_error": "In our tests on ten bulk crystals with gaps over 1.5 eV in r²SCAN, a main entry was typically 16% from the measured one and 0.6 to 1.3 times it, but three or four times off against films of AlN and GaN, and other entries were rougher."}, "notes": ["r is in Voigt's notation, with x, y and z along a, b and c. Symmetry gives the entries that aren't listed, and all change sign in the inverted crystal.", "Each largest value is over all polarisations of the light and directions of the field. The field's sense, which isn't given, is the one that makes r positive, and its parts' signs follow that.", "A field E changes the refractive index n by −n³rE/2.", "A direction in square brackets is a lattice vector's.", "The values leave out spin–orbit coupling.", "The remaining notes are on the crystal's structure and ground state.", "The gap in r²SCAN is typically 20 to 30% too narrow, by our tests."], "structure": {"cell": {"a": 7.133, "c": 7.34}, "sites": [["Na", "2a", 0, 0, 0], ["Na", "4d", 0, 0.5, 0.0783], ["Sb", "2b", 0, 0, 0.5], ["S", "8e", 0.1702, 0.2104, 0.3191]], "relaxed_in": "r²SCAN", "starting_structure": "a measured one from the Crystallography Open Database"}, "values": {"largest_r_pm_per_V": 4.55, "largest_n3r_pm_per_V": 40.6, "largest_n3r_over_the_permittivity_along_the_field_pm_per_V": 3.62, "of_the_largest_r": {"light_polarised": "along [110]", "field": "along c", "electrons_part_pm_per_V": 3.06, "ions_part_pm_per_V": 1.5, "clamped_permittivity_along_the_field": 11.2, "vibrations_that_give_most": [{"frequency_cm-1": 162, "part_pm_per_V": 2.49, "kinetic_energy": "76% on S and 24% on Sb"}, {"frequency_cm-1": 379, "part_pm_per_V": -0.98, "kinetic_energy": "78% on S and 22% on Sb"}, {"frequency_cm-1": 74, "part_pm_per_V": -0.76, "kinetic_energy": "84% on Na"}]}, "r_pm_per_V": {"r63": 4.55, "r41": 3.1}, "electrons_parts_pm_per_V": {"r63": 3.06, "r41": 3.1}, "ions_parts_pm_per_V": {"r63": 1.5, "r41": 0.0}, "refractive_indices_for_light_polarised": {"across c": 2.073, "along c": 2.057}}, "ground_state": {"method": "r²SCAN", "program": "dft", "energy_above_hull_meV_per_atom": 0, "magnetic_order": "none"}, "notes_on_the_results": {"notes": ["The electrons' response keeps r²SCAN's own gap, which is about 2.4 eV on its k-mesh, though a mesh can miss the band edges. The cell is clamped, as above its acoustic resonances, so the part that a piezoelectric strain adds is left out.", "The product n³r is largest for about the same light and field as r.", "The ratio of n³r to the clamped permittivity along the field is largest for about the same light and field as r."]}, "run_times": {"this_property": ["r²SCAN DFPT Raman tensors and χ⁽²⁾ with their ground state (16 atoms, 48 k-points, further k-points of its own for the field's response): 89 s on 16 vCPUs (Intel Xeon).", "r²SCAN DFPT Γ-point phonons, permittivity and Born charges with their ground state (16 atoms, 48 k-points, further k-points of its own for the field's response): 31 s on 16 vCPUs (AMD EPYC).", "Together these used 32 vCPU-minutes."]}}